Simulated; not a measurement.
{"step": "CH3NH* → CH3N* + H*", "face": "ε-TaN(10-11)", "about": "Part of a network of reactions for the thermal atomic layer deposition of TaN on itself. The slab was cut from the crystal at rev-vdW-DF2's lattice (a = 5.210, c = 2.913 Å), and is 9.2 Å thick, with its lowest 58% of atoms held and N outermost. In rev-vdW-DF2 it had the lowest surface energy of 12 endings with the film's own formula, of 4 low-index faces that aren't polar, each in its smallest cell. In rev-vdW-DF2's tests of this slab with Cl, CO and an adatom, a finer k-mesh than the energies' moved an energy of adsorption by up to 0.02 eV (0.7%), a wider cell (where the site was the same) by 0.006 eV (0.3%), and more held layers by 0.03 eV (1.1%), where the percentages are of those energies' mean size. Vibrations are taken on a rigid slab, so by the reduced mass the stretch of a bond to one of its N, other than H's, can be a quarter or more too low. The film is taken to be this form of the crystal, though it may grow in another, or be amorphous.", "method": "Plane-wave PAW DFT in our DFT code. rev-vdW-DF2 made the structures and vibrations, from starts that learned potentials proposed, and r²SCAN+rVV10, optB88-vdW and RPBE are single points on those structures. optB88-vdW is close kin to rev-vdW-DF2, so their agreement shows little, and RPBE has no dispersion, so it binds large fragments too weakly. A star marks what is adsorbed. Each fragment is alone in its cell on a clean face, where a film that grows is crowded and rough. Energies are electronic, with no zero-point energy unless they say so. The slab is Ta48N48, with its lowest 56 atoms held, in a cell of 1.12 nm² by 25 Å, with a dipole correction. Its k-mesh is 2×2 shifted for structures and 3×3 shifted for energies, which are extrapolated from a Gaussian smearing of 0.2 eV. Each energy had a search for lower electronic states. rev-vdW-DF2's also tested for a magnet, and the other methods have spin only where it found one. Wavenumbers are with the slab held still, so by the reduced mass the stretch of a bond to one of its atoms is too low, by up to about half where that atom is much the lighter. Reactants and products are each at their lowest found, and apart, from runs that aren't among those timed here. Atoms count as bonded within 1.22 times the sum of their covalent radii plus 0.1 Å, and hollows of different stacking aren't told apart.", "search": "The learned potential PET-MAD began 18 scans and 40 guesses with the bonds half made, and refined the lowest, which it also tried at 24 other places. Another learned potential climbed from 32 copies of the lowest tops. DFT tried 3 of the lowest paths, and a lower one may exist. Moves between sites and conformers are taken to be faster than the step. One calculator jumped between all these structures, which is the likely cause of any warning on its trajectory's energy.", "known_errors": ["Against 15 barriers of small molecules on Ru, Rh, Ir and NiAl, derived from measurements (three are those of functionals that match molecular beams, one of them RPBE), the mean absolute error was 0.41 eV (46% of the mean size) in rev-vdW-DF2, 0.50 (55%) in r²SCAN+rVV10, 0.35 (39%) in optB88-vdW and 0.16 (18%) in RPBE. On average rev-vdW-DF2 put the 7 from the gas 0.56 eV (77%) too low, the 5 splittings on the surface 0.29 eV (31%) too low and the 3 recombinations 0.28 eV (22%) too high. In rev-vdW-DF2, 29 differences between them of over 0.2 eV (0.87 on average) were 58% off, and 86% had the right sign. So rev-vdW-DF2 missed our pass mark (0.2 eV and 25%, with differences under 50% off and 85% right in sign). RPBE met it. Trends between faces are barely tested. No measured case had a halogen, a precursor or a large ligand, or was on Mo or a silicide.", "A random 162 steps were searched again on PET-MAD alone, about three times as hard and from another seed. In rev-vdW-DF2 its top was over 0.1 eV lower (about 14% of a typical barrier) in 24, and that much higher in 11. Only 10 of the lower ones were converged saddles that lead to the products, and those were at most 0.5 eV lower.", "As a test of the program alone, VASP made r²SCAN+rVV10 single points on the same structures for 1099 steps of smaller fragments without spin. Its barriers differed from our DFT code's by a mean 0.004 eV (0.6% of their mean size), and by at most 0.03."], "outcome": "The top is a saddle that was converged on DFT's forces, with a negative curvature along its mode. DFT relaxations from its two sides gave the structures before and after it. Those could stop at 0.05 eV/Å, so either may be a shelf and no true minimum.", "top_above_the_reactants_eV": {"rev-vdW-DF2": 0.81, "r²SCAN+rVV10": 0.85, "optB88-vdW": 0.87, "RPBE": 0.94, "range": "0.13 eV, 15% of their mean size (0.06 eV without RPBE)"}, "reaction_energy_eV": {"rev-vdW-DF2": -0.74, "r²SCAN+rVV10": -0.75, "optB88-vdW": -0.74, "RPBE": -0.62, "range": "0.13 eV, 18% of their mean size (0.01 eV without RPBE)", "signs": "agree"}, "rates": {"about": "By transition-state theory, at kT/h over the highest in free energy of the top and the two sides, with no tunnelling, diffusion or count of equivalent paths. Where two fragments meet, a constant is per site, and is to be multiplied by both coverages. The adsorbate's atoms vibrate harmonically on a rigid slab, with imaginary modes and those under 50 cm⁻¹ raised to that, which understates the entropy of what is loosely bound.", "°C": [200, 300, 400], "forward": {"rev-vdW-DF2_zero_point_change_to_the_top_eV": -0.19, "rev-vdW-DF2_prefactor_over_the_top_at_300_°C_per_s": "1.0e+13", "log10_rate_constant_per_s": {"rev-vdW-DF2": [6.4, 7.6, 8.5], "r²SCAN+rVV10": [6.0, 7.3, 8.2], "optB88-vdW": [5.8, 7.1, 8.0], "RPBE": [5.0, 6.5, 7.5], "range": [1.4, 1.1, 1.0], "range_without_RPBE": [0.6, 0.5, 0.5]}}, "backward": {"rev-vdW-DF2_zero_point_change_to_the_top_eV": -0.06, "rev-vdW-DF2_prefactor_over_the_top_at_300_°C_per_s": "1.0e+13", "log10_rate_constant_per_s": {"rev-vdW-DF2": [-2.9, -0.1, 1.9], "r²SCAN+rVV10": [-3.4, -0.5, 1.5], "optB88-vdW": [-3.6, -0.6, 1.5], "RPBE": [-3.0, -0.1, 1.9], "range": [0.7, 0.5, 0.4], "range_without_RPBE": [0.7, 0.5, 0.4]}}}, "in_rev-vdW-DF2": {"apart": {"CH3NH*": "N to 2 Ta", "CH3N*": "N to 2 Ta", "H*": "H to 2 Ta"}, "along_the_path": {"before": {"eV_against_the_top_on_the_structures_mesh": -0.7, "parting_N5–H6_Å": 1.03, "bonded": "N to 2 Ta"}, "top": {"eV_against_the_top_on_the_structures_mesh": 0.0, "parting_N5–H6_Å": 1.43, "bonded": "N to 2 Ta; H to 2 Ta"}, "after": {"eV_against_the_top_on_the_structures_mesh": -0.69, "parting_N5–H6_Å": 2.27, "bonded": "N to 2 Ta; H to 3 Ta"}}, "at_the_top": {"bonds_to_the_slab_Å": {"N5–Ta(s)": [2.02, 2.25], "H6–Ta(s)": [2.06, 2.22]}, "own_bonds_Å": {"C1–H2": 1.1, "C1–H3": 1.1, "C1–H4": 1.1, "C1–N5": 1.46}, "bader_charge_e": -1.0, "bader_charges_e": {"C1": 0.34, "H2": 0.02, "H3": 0.01, "H4": 0.01, "N5": -1.24, "H6": -0.14}, "work_function_eV": {"clean": 4.28, "with_it": 4.05}, "d_band_centre_of_the_bonded_atoms_when_clean_eV": 0.94, "largest_move_of_a_slab_atom_Å": 0.08, "wavenumbers_cm-1": "1329i 95 105 172 308 326 498 997 1060 1087 1093 1218 1393 1421 1427 2896 2949 2980", "structure_Å": "C1 0.00 0.00 1.94; H2 -0.09 -1.05 2.26; H3 1.08 0.24 1.89; H4 -0.46 0.64 2.70; N5 -0.62 0.19 0.63; H6 -1.31 -0.99 0.23; Ta(s) 0.18 -0.85 -1.20; Ta(s) -1.07 1.80 -0.50; Ta(s) -3.25 -0.87 -0.86"}}, "run_times": ["a search for a fragment's poses with the learned potential PET-MAD (102 atoms): 276 s on 16 vCPUs (AMD EPYC).", "a search for a step's saddles with the learned potential PET-MAD (102 atoms): 588 s on 16 vCPUs (AMD EPYC).", "rev-vdW-DF2 search for a saddle and its ends in our DFT code, with the learned potential PET-MAD choosing the steps (102 atoms): 1,525 s on 16 vCPUs (AMD EPYC).", "rev-vdW-DF2 relaxation of a slab in our DFT code (96 atoms): 72 s on 16 vCPUs (AMD EPYC).", "rev-vdW-DF2 single point on a slab in our DFT code, with a search for lower electronic states, 3 runs (96 to 102 atoms): 51 to 1,028 s each on 16 vCPUs (AMD EPYC, Intel Xeon).", "r²SCAN+rVV10 single point on a slab in our DFT code, with a search for lower electronic states, 2 runs (96 to 102 atoms): 514 to 1,597 s each on 16 vCPUs (Intel Xeon).", "optB88-vdW single point on a slab in our DFT code, with a search for lower electronic states, 2 runs (96 to 102 atoms): 78 to 207 s each on 16 vCPUs (AMD EPYC).", "RPBE single point on a slab in our DFT code, with a search for lower electronic states, 2 runs (96 to 102 atoms): 153 to 170 s each on 16 vCPUs (AMD EPYC, Intel Xeon).", "searches for saddles and their ends with a learned potential, and not DFT (102 atoms): 13 s on one shared H100.", "rev-vdW-DF2 force constants of an adsorbate by finite differences in our DFT code (102 atoms): 2,639 s on 16 vCPUs (Intel Xeon)."]}